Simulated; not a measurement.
{"film": "amorphous SiO₂ of ordinary density, built by bond switching", "guest": "La", "method": "Plane-wave PAW DFT in our DFT code, at Γ, in fixed periodic cells with one added atom of the guest. Many starts were proposed by a learned potential, and r²SCAN found every structure here, with a cutoff of 330 eV, coarse grids and a held total spin. Energies are single points at those structures, with a free spin and the program's search for lower electronic states, in r²SCAN, r²SCAN+rVV10 and PBEsol at 570 eV, and in HSE06 and DD-PBE0 at 510 eV. (The cutoffs are smooth, and the program's warnings quote their upper ends, 10% higher.) Another method may prefer another site, spin or path than r²SCAN's. DD-PBE0 is PBE0 with 1/ε∞ of exact exchange, here 0.47. A full shell with a wide gap was tested for a magnetic state only in r²SCAN. There is no spin–orbit coupling, and no thermal or zero-point term. A cell's highest filled and lowest empty Kohn–Sham levels are given where they lie at the guest, shifted for its images, which can put them outside the gap.", "cells": "The film is modelled by 5 periodic cells, with no surface, which were chosen from 12 for a low energy and a wide gap. Each was built from chosen groups, with no dangling bond, by Wooten, Winer and Weaire's bond switching on our own rough springs, at a chosen 2.2 g/cm³, so its chemistry is assumed, and a deposited film has more defects. The learned potential PET-MAD-S 1.6 then relaxed each, with or without a brief anneal, and kept whichever of 50 or more local disturbances lowered it, and r²SCAN+rVV10 relaxed it to zero stress. This record uses 2 of them.", "check_against_measurements": "We found no measured energy of solution or charge level to check these against. Ten ions' bonds in silica, two silicate glasses and As₂Se₃ were a mean of 3.7% from those in X-ray absorption, and mostly too long, which missed our mark of 3%. The measured ions have compensating charges nearby, which these lack, and six are in a glass of another composition.", "known_errors": "Cells scatter by a median 0.14 eV, and in 10 trials another seed's first search moved the stablest energy by a mean of 0.15 eV (each about 6% of a typical one), and at worst by 0.65 eV. In cells four times as large, 9 energies at charge +1 moved by a mean of 0.02 eV (about 1%), 16 at +2 by 0.10 eV (2%), and 10 at higher charges by 0.25 eV (5%), and at worst by 0.53 eV. About a tenth of charged sites have a potential that is centred away from the guest, and can be further off. VASP's r²SCAN, at the same structures, differed from 21 energies of solution by a mean of 0.04 eV (1.5%). A search twice as hard found a site over 0.1 eV lower for 16 of 81 charges, and ended that much higher for 3. Real films have rarer and deeper sites, and other defects, than a few small cells do, and their density may differ.", "film_alone": {"atoms_in_a_cell": {"Si": 36, "O": 72}, "density_g_per_cm3": 2.27, "r²SCAN_permittivity_at_Γ_as_a_median_of_three_cells": {"static": 3.81, "optical": 2.13}, "gap_at_Γ_eV": {"r²SCAN": 6.45, "r²SCAN+rVV10": 6.32, "PBEsol": 5.72, "HSE06": 7.55, "DD-PBE0": 10.63}}, "definitions": "An energy of solution is that of moving one atom from its own crystal (fcc La, relaxed in each semilocal method on a dense mesh), or from the vacuum, to the lowest site found in a cell. Any electrons go to or from the middle of that method's gap. A real contact sets another Fermi level, and each eV higher adds the charge × 1 eV, so a negative energy needn't mean that the metal dissolves. A charge is the whole cell's, and needn't be the guest's oxidation state. Its images are corrected by Kumagai and Oba's scheme. Charges from 0 to +3 were tried. A learned potential relaxed over 100 starts in a cell, in its voids and its bonds, and at each charge r²SCAN relaxed the lowest few and some others. The guest replaces no atom, so a slow reaction with the film could end lower. A charge has values only if r²SCAN leaves no loose electron, hole or spin in the film in at least half of the cells, though the film's own bonds may take up or give a pair of electrons. A level under 0 or over the gap lies in a band. Two of the film's atoms count as bonded up to 0.33 Å over their covalent radii's sum, unless both are Si, Ge, B or P and they share two or more N, O or C neighbours. A bond is listed as broken or made only if their distance also changes by over 0.5 Å, and a metal's contacts with metals, Si or Ge aren't listed.", "stablest_charge_at_mid-gap": {"r²SCAN": "+1", "r²SCAN+rVV10": "+1", "PBEsol": "+1", "HSE06": "+1", "DD-PBE0": "+2"}, "its_mean_energy_of_solution_eV": {"from_its_crystal": {"r²SCAN": -1.46, "r²SCAN+rVV10": -1.66, "PBEsol": -1.2}, "from_the_free_atom": {"r²SCAN": -5.39, "r²SCAN+rVV10": -5.88, "PBEsol": -5.94, "HSE06": -5.46, "DD-PBE0": -5.71}}, "references'_moments_μB": {"the_free_atom": {"r²SCAN": 3.0, "r²SCAN+rVV10": 3.0, "PBEsol": 1.0, "HSE06": 1.0, "DD-PBE0": 3.0}}, "mean_charge_levels_over_the_valence_edge_eV": {"r²SCAN": {"+3/+2": 2.19, "+2/+1": 2.54, "+1/0": 5.02}, "r²SCAN+rVV10": {"+3/+2": 2.2, "+2/+1": 2.55, "+1/0": 4.99}, "PBEsol": {"+3/+1": 2.02, "+1/0": 4.68}, "HSE06": {"+3/+2": 3.14, "+2/+1": 3.27, "+1/0": 5.96}, "DD-PBE0": {"+3/+2": 5.05, "+2/+1": 5.38, "+1/0": 7.9}}, "methods_agree_on": {"the_stablest_charge": false, "the_sign_from_its_crystal": true, "the_sign_from_the_free_atom": true}, "by_charge": {"0": {"mean_from_its_crystal_eV": {"r²SCAN": 0.34, "r²SCAN+rVV10": 0.17, "PBEsol": 0.62}, "mean_from_the_free_atom_eV": {"r²SCAN": -3.59, "r²SCAN+rVV10": -4.05, "PBEsol": -4.12, "HSE06": -3.28, "DD-PBE0": -3.05}, "r²SCAN_lowest_sites": {"cell 1": {"from_its_crystal_eV": 0.44, "film's_bonds_changed": {"broken": {"Si–O": 2}}, "neighbours_Å": "O 2.17, O 2.17, O 2.62, O 2.81, O 3.19, O 3.25", "guest's_Bader_charge_e": 2.05, "cell's_moment_μB": 1.0, "guest's_Hirshfeld_moment_μB": 0.27, "highest_filled_level": {"over_the_film's_valence_edge_eV": 4.51, "share_on_the_guest": 0.2}, "lowest_empty_level": {"over_the_film's_valence_edge_eV": 6.03, "share_on_the_guest": 0.33}, "atoms_within_3.6_Å_of_the_guest_xyz": "O -0.22 -0.70 2.04; O -1.94 -0.48 -0.84; O 0.38 2.44 0.86; O 0.18 -2.79 0.21; Si -1.37 2.59 1.05; O 2.68 1.71 0.24; O 2.32 -1.86 1.31; Si 1.61 2.91 -0.05; O 0.13 -1.18 -3.13; O -0.26 1.42 -3.08; O 1.16 2.91 -1.62"}, "cell 2": {"from_its_crystal_eV": 0.24, "film's_bonds_changed": {"broken": {"Si–O": 2}}, "neighbours_Å": "O 2.18, O 2.20, O 2.44, O 2.60, O 2.60", "guest's_Bader_charge_e": 2.17, "cell's_moment_μB": 1.0, "guest's_Hirshfeld_moment_μB": 0.16, "highest_filled_level": {"over_the_film's_valence_edge_eV": 4.32, "share_on_the_guest": 0.1}, "lowest_empty_level": {"over_the_film's_valence_edge_eV": 5.97, "share_on_the_guest": 0.27}, "atoms_within_3.6_Å_of_the_guest_xyz": "O -0.06 -2.12 0.50; O -1.34 0.97 1.45; O 0.02 0.06 -2.44; O 2.02 0.99 -1.29; O 1.58 0.53 1.99; Si 1.81 -0.27 -2.51; Si -0.66 -3.25 -0.43; Si 2.16 2.58 -1.06; Si -1.44 1.33 2.99; O 2.33 2.69 0.55"}}}, "+1": {"mean_from_its_crystal_eV": {"r²SCAN": -1.46, "r²SCAN+rVV10": -1.66, "PBEsol": -1.2}, "mean_from_the_free_atom_eV": {"r²SCAN": -5.39, "r²SCAN+rVV10": -5.88, "PBEsol": -5.94, "HSE06": -5.46, "DD-PBE0": -5.64}, "r²SCAN_lowest_sites": {"cell 1": {"from_its_crystal_eV": -0.9, "charge_correction_in_that_eV": 0.51, "film's_bonds_changed": {"broken": {"Si–O": 2}}, "neighbours_Å": "O 2.12, O 2.15, O 2.65, O 2.71, O 3.07, O 3.11, O 3.11", "guest's_Bader_charge_e": 2.23, "cell's_moment_μB": 0, "atoms_within_3.6_Å_of_the_guest_xyz": "O -0.45 -0.29 2.05; O -2.07 0.31 -0.52; O 0.04 -2.61 0.49; O -0.01 2.62 0.69; O 2.38 1.91 0.33; O 2.14 -1.65 1.54; O 0.05 -0.84 -3.00; Si 1.36 3.13 -0.05; O -1.20 -2.74 -1.69; O -0.38 1.74 -3.05"}, "cell 2": {"from_its_crystal_eV": -2.01, "charge_correction_in_that_eV": 0.49, "film's_bonds_changed": {"broken": {"Si–O": 1}}, "neighbours_Å": "O 2.12, O 2.62, O 2.74, O 2.76, O 2.77, O 2.91, Si 2.97, O 3.07", "guest's_Bader_charge_e": 2.06, "cell's_moment_μB": 0, "highest_filled_level": {"over_the_film's_valence_edge_eV": 2.05, "share_on_the_guest": 0.19}, "lowest_empty_level": {"over_the_film's_valence_edge_eV": 4.92, "share_on_the_guest": 0.86}, "atoms_within_3.6_Å_of_the_guest_xyz": "O -0.39 -0.76 -1.94; O 2.33 1.00 -0.65; O -2.30 -1.47 0.32; O -1.28 0.99 2.24; O -0.75 2.63 0.44; O -0.31 -2.48 1.48; Si 2.25 -1.92 -0.27; O 0.54 2.48 -1.73; Si -1.92 -2.31 1.68; Si -1.73 2.50 1.74; Si 2.14 2.45 -1.39; Si -0.68 3.33 -1.04; Si -1.36 -1.58 -2.91"}}}, "+2": {"mean_from_its_crystal_eV": {"r²SCAN": -0.78, "r²SCAN+rVV10": -1.05, "PBEsol": -0.31}, "mean_from_the_free_atom_eV": {"r²SCAN": -4.71, "r²SCAN+rVV10": -5.27, "PBEsol": -5.05, "HSE06": -4.95, "DD-PBE0": -5.71}, "r²SCAN_lowest_sites": {"cell 1": {"from_its_crystal_eV": -0.44, "charge_correction_in_that_eV": 1.82, "film's_bonds_changed": "none", "neighbours_Å": "O 2.56, O 2.72, O 2.77, O 2.81, O 2.85, O 2.88, O 3.03", "guest's_Bader_charge_e": 1.76, "cell's_moment_μB": 1.0, "guest's_Hirshfeld_moment_μB": 0.81, "highest_filled_level": {"over_the_film's_valence_edge_eV": 2.98, "share_on_the_guest": 0.74}, "lowest_empty_level": {"over_the_film's_valence_edge_eV": 3.54, "share_on_the_guest": 0.89}, "atoms_within_3.6_Å_of_the_guest_xyz": "O 1.85 0.31 -1.75; O -1.52 2.10 0.83; O 1.92 -1.68 1.07; O 0.73 -2.54 -0.96; O 2.34 1.58 0.35; O -0.29 2.57 -1.27; O -1.71 -2.05 -1.43; Si 2.71 1.63 -1.24; Si -1.67 3.01 -0.52; Si 2.04 -2.91 -0.02"}, "cell 2": {"from_its_crystal_eV": -1.12, "charge_correction_in_that_eV": 1.76, "film's_bonds_changed": {"broken": {"Si–O": 1}}, "neighbours_Å": "O 2.08, O 2.58, O 2.67, O 2.68, O 2.70, O 2.75, O 2.87", "guest's_Bader_charge_e": 2.28, "cell's_moment_μB": 1.0, "guest's_Hirshfeld_moment_μB": 0.01, "highest_filled_level": {"over_the_film's_valence_edge_eV": 0.45, "share_on_the_guest": 0.01}, "lowest_empty_level": {"over_the_film's_valence_edge_eV": 3.12, "share_on_the_guest": 0.34}, "atoms_within_3.6_Å_of_the_guest_xyz": "O -0.44 -0.72 -1.90; O 2.16 1.09 -0.91; O 1.55 -2.15 0.37; O -1.42 1.04 2.03; O -0.66 -2.28 1.28; O -0.87 2.60 0.18; O -2.59 -1.22 0.15; O 0.41 2.65 -2.01; Si 0.44 -3.33 0.71; Si -2.28 -2.12 1.47; Si -1.87 2.55 1.48"}}}, "+3": {"mean_from_its_crystal_eV": {"r²SCAN": 0.26, "r²SCAN+rVV10": -0.09, "PBEsol": 0.48}, "mean_from_the_free_atom_eV": {"r²SCAN": -3.67, "r²SCAN+rVV10": -4.3, "PBEsol": -4.26, "HSE06": -4.31, "DD-PBE0": -5.44}, "r²SCAN_lowest_sites": {"cell 1": {"from_its_crystal_eV": 0.37, "charge_correction_in_that_eV": 3.88, "film's_bonds_changed": "none", "neighbours_Å": "O 2.38, O 2.41, O 2.49, O 2.66, O 2.68, O 2.88, O 2.96", "guest's_Bader_charge_e": 2.37, "cell's_moment_μB": 0, "lowest_empty_level": {"over_the_film's_valence_edge_eV": 0.84, "share_on_the_guest": 0.97}, "atoms_within_3.6_Å_of_the_guest_xyz": "O 0.69 2.04 1.03; O -1.62 0.02 -1.79; O 1.45 -1.27 -1.57; O -0.68 -2.53 0.44; O 2.66 -0.15 0.32; O -1.89 2.00 0.83; O -0.29 2.17 -1.99; Si -0.70 2.56 1.81; Si 3.03 -0.95 -1.09; Si -1.52 1.40 -2.75; Si -2.13 -1.49 -2.31; O -0.74 -2.21 -2.72"}, "cell 2": {"from_its_crystal_eV": 0.14, "charge_correction_in_that_eV": 3.87, "film's_bonds_changed": "none", "neighbours_Å": "O 2.48, O 2.49, O 2.51, O 2.54, O 2.63, O 2.74, O 2.83, O 2.92", "guest's_Bader_charge_e": 2.33, "cell's_moment_μB": 0, "lowest_empty_level": {"over_the_film's_valence_edge_eV": 1.08, "share_on_the_guest": 0.96}, "atoms_within_3.6_Å_of_the_guest_xyz": "O -0.23 -2.42 0.48; O 2.30 0.48 -0.84; O -0.61 2.24 0.97; O 0.51 0.08 -2.48; O 2.04 -1.49 0.76; O 1.69 1.42 1.63; O -2.58 1.16 0.08; O -1.72 0.33 2.33; Si -2.09 1.69 1.52; Si 3.24 -0.53 0.13; Si 2.11 0.53 -2.50; O -2.74 -0.46 -1.86; Si 0.68 2.67 1.91; Si 1.27 -2.96 1.01; Si -1.72 -3.05 0.05"}}}}, "run_times": ["the guest's starting places, by geometry alone, 2 runs: 22 to 38 s each on 4 vCPUs (Intel Xeon).", "relaxations with a learned potential, and not DFT, 16 runs (109 atoms): 5 to 40 s each on one shared H100.", "relaxations at each charge, in r²SCAN at the searches' cutoff, in our DFT code, 2 runs (109 atoms): 1,415 to 1,715 s each on 16 vCPUs (AMD EPYC, Intel Xeon).", "single points in r²SCAN, then r²SCAN+rVV10, then PBEsol, with the search for lower states, in our DFT code, 10 runs (108 to 109 atoms): 51 to 526 s each on 8 vCPUs (AMD EPYC, Intel Xeon).", "single points in HSE06, then DD-PBE0, with the search for lower states, in our DFT code, 2 runs (108 atoms): 14 to 21 s each on one H200.", "single points in HSE06, then DD-PBE0, with the search for lower states, in our DFT code, 8 runs (109 atoms): 15 to 34 s each on one H100.", "relaxations of the film with the guest taken out, in r²SCAN at the searches' cutoff, in our DFT code, 2 runs (108 atoms): 721 to 872 s each on 4 vCPUs (Intel Xeon).", "single points in r²SCAN, with the search for lower states, in our DFT code (108 atoms): 199 s on 8 vCPUs (Intel Xeon).", "the free atom in r²SCAN, in our DFT code (1 atoms): 119 s on 8 vCPUs (AMD EPYC).", "the free atom in r²SCAN+rVV10, in our DFT code (1 atoms): 150 s on 8 vCPUs (AMD EPYC).", "the free atom in PBEsol, in our DFT code (1 atoms): 238 s on 8 vCPUs (AMD EPYC).", "the free atom in HSE06, in our DFT code (1 atoms): 66 s on 8 vCPUs (AMD EPYC).", "the free atom in DD-PBE0, in our DFT code (1 atoms): 419 s on 8 vCPUs (AMD EPYC).", "the guest's own crystal, relaxed in r²SCAN, in our DFT code (1 atoms): 37 s on 8 vCPUs (AMD EPYC).", "the guest's own crystal, relaxed in r²SCAN+rVV10, in our DFT code (1 atoms): 22 s on 8 vCPUs (AMD EPYC).", "the guest's own crystal, relaxed in PBEsol, in our DFT code (1 atoms): 11 s on 8 vCPUs (AMD EPYC)."]}